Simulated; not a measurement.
{"formula": "Zr5HgIn4", "space_group": "P4/mmm", "property": "Bader charges", "method": {"name": "r²SCAN, with Bader's analysis of the density", "program": "our DFT code", "known_error": "In our tests on over 100 crystals, our DFT code's and VASP's mean charges of an element differed by 0.01 e in the median, and by about 0.3 e at most, in perchlorates, where our DFT code's match a calculation with all the electrons."}, "notes": ["Sites are numbered by element in the order of the structure's list, and are given only where an element's atoms differ by 0.05 e or more.", "A Bader charge is not an oxidation state: in a salt it's usually smaller, and in an alloy it also counts how the atoms share the space.", "Our own script averages the atoms' charges, and gives any maximum of the density on a bond between two like atoms of a non-metal or metalloid to those atoms.", "Electrons between the atoms, as in an electride, count as an atom's unless the density has a maximum there.", "The values leave out spin–orbit coupling."], "values": {"mean_charges_e": {"Zr": 0.93, "Hg": -1.15, "In": -0.87}, "charges_of_unlike_sites_e": {"Zr1": 0.87, "Zr2": 0.87, "Zr3": 1.02}, "mean_basin_volumes_Å3": {"Zr": 18.1, "Hg": 25.6, "In": 25.4}}, "structure": {"cell": {"a": 3.142, "c": 22.053}, "sites": [["Zr", "1a", 0, 0, 0], ["Zr", "2g", 0, 0, 0.2022], ["Zr", "2g", 0, 0, 0.4023], ["Hg", "1d", 0.5, 0.5, 0.5], ["In", "2h", 0.5, 0.5, 0.101], ["In", "2h", 0.5, 0.5, 0.3024]], "relaxed_in": "r²SCAN", "starting_structure": "a calculated one from the Alexandria database"}, "ground_state": {"method": "r²SCAN", "program": "our DFT code", "energy_above_hull_meV_per_atom": 0, "magnetic_order": "none"}, "run_times": {"this_property": ["Our DFT code, r²SCAN single point with Bader charges (10 atoms, 484 k-points): 21 s on 4 vCPUs (AMD EPYC)."]}}